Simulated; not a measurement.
{"formula": "BaZn2AlSi", "space_group": "Imm2", "property": "electric field gradients and quadrupole couplings", "method": {"name": "r²SCAN", "program": "dft", "known_error": "In our tests on 74 crystals, 83 quadrupole couplings of various elements lay typically 10% from the measured ones, and within 25% four times in five, though small ones can be far off."}, "notes": ["The gradients are for atoms at rest. Vzz is the tensor's principal value of largest size. A coupling is the size of eQVzz/h, for the isotope's tabulated quadrupole moment Q (Stone, IAEA, INDC(NDS)-0833, 2021). A site's number counts its element's sites in the structure's order."], "caution": "Some of these results are doubtful; see the notes after them.", "values": {"sites": {"Ba": {"Vzz_1e21_V_per_m2": 4.58, "asymmetry": 0.07, "isotope": "137Ba", "quadrupole_coupling_size_MHz": 26.1, "highest_NQR_line_MHz": 13.1}, "Zn1": {"Vzz_1e21_V_per_m2": 1.09, "asymmetry": 0.26, "isotope": "67Zn", "quadrupole_coupling_size_MHz": 3.23, "highest_NQR_line_MHz": 0.955}, "Zn2": {"Vzz_1e21_V_per_m2": -3.78, "asymmetry": 0.19, "isotope": "67Zn", "quadrupole_coupling_size_MHz": 11.1, "highest_NQR_line_MHz": 3.32}, "Al": {"Vzz_1e21_V_per_m2": -2.16, "asymmetry": 0.01, "Vzz_axis": "along c", "isotope": "27Al", "quadrupole_coupling_size_MHz": 7.67, "highest_NQR_line_MHz": 2.3}, "Si": {"Vzz_1e21_V_per_m2": -0.44, "asymmetry": 0.82}}}, "structure": {"cell": {"a": 4.323, "b": 4.417, "c": 11.137}, "sites": [["Ba", "2a", 0, 0, 0], ["Zn", "2a", 0, 0, 0.3805], ["Zn", "2b", 0, 0.5, 0.7498], ["Al", "2b", 0, 0.5, 0.2502], ["Si", "2a", 0, 0, 0.6171]], "relaxed_in": "r²SCAN", "starting_structure": "a calculated one from the Alexandria database"}, "ground_state": {"method": "r²SCAN", "program": "dft", "energy_above_hull_meV_per_atom": 27, "magnetic_order": "none"}, "notes_on_the_results": {"notes": ["By Löwdin's projections, Al's p orbital along the axis of Vzz holds 0.87 electrons, and the two across it 0.82 each on average. These counts move charge from anions to cations, so they compare only between sites with like neighbours, and to about 0.03 electron. In our tests an imbalance of under 0.2 electron followed the gradient poorly.", "At Ba, Zn1, Zn2 and Si, a coarser mesh of k-points may change the gradient by up to a quarter, or by 0.04 × 10²¹ V/m² where it is small.", "Where the asymmetry is near 1, Vzz's sign and axis say little."]}, "run_times": {"this_property": ["r²SCAN single point with electric field gradients (5 atoms, 3,840 k-points): 18 s on 16 vCPUs (AMD EPYC).", "r²SCAN single point with electric field gradients (5 atoms, 1,920 k-points): 42 s on 4 vCPUs (AMD EPYC).", "r²SCAN single point (5 atoms, 864 k-points): 28 s on 4 vCPUs (AMD EPYC).", "Together these used 9.5 vCPU-minutes."]}}